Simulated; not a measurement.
{"molecule": "RhCp(CO)(N2)", "what": "How carbonyl(cyclopentadienyl)(dinitrogen)rhodium ionises, takes up an electron and breaks into ions, in the gas", "formula": "C6H5N2ORh", "ligands": {"Cp": "cyclopentadienyl", "CO": "carbonyl", "N2": "dinitrogen"}, "about": "Each species is calculated as one molecule in vacuum, in its lowest form found. Molecules are chosen to fill series, and some have never been made.", "series": ["The ions of MCp(CO)(N2), in the gas", "The ions of RhCp(CO)L (L neutral), in the gas", "Ions by the loss of Cp from MCp(CO)(N2), in the gas", "Ions by the loss of Cp from RhCp(CO)L (L neutral), in the gas", "Ions by the loss of CO from MCp(CO)(N2), in the gas", "Ions by the loss of CO from RhCp(CO)L (L neutral), in the gas", "Ions by the loss of N2 from MCp(CO)(N2), in the gas", "Ions by the loss of L from RhCp(CO)L (L neutral), in the gas"], "method": {"program": "PySCF 2.15.1, with density fitting. Our own code converges most of its orbitals, by direct minimisation, moves the atoms, and does some of its sums in a faster order.", "structures": "Relaxed in ωB97X-D3(BJ) and def2-TZVP (def2-SVP on C and H past 12 atoms), with core potentials beyond Kr, and with diffuse s and p functions for an anion. Differences of its forces gave the harmonic vibrations. Hirshfeld's charges and spins rest on spherical, spin-restricted Hartree–Fock atoms in their ground configurations, with fractional fillings.", "search": "A neutral's shapes, conformers and spins were searched with the learned potential OrbMol-v2, and then with DFT. Each ion was relaxed in its likely spins, first in def2-SVP, from the neutral's structure, from forms that the potential proposed and, with up to 8 atoms, from stretched and bent ones. It's the lowest form that any start reached, even if its bonds changed. Other isomers weren't searched for, and may lie lower. For RhCp(CO)(N2)⁻, a low form with other bonds that the search had passed over was then tried in ωB97M-V. Whatever its spin, such a further form is given only if, with the shared terms, it's over 0.05 eV below the first in ωB97M-V, and below it in another functional too.", "energies": "Differences of single points on those structures, with all electrons and scalar relativity (X2C), in x2c-TZVPPall with diffuse s, p and d functions (on H, x2c-TZVPall with a diffuse s). Each electronic state is the lowest found in ωB97X-D3(BJ), and the other methods start from it. Open shells are unrestricted, and so is a singlet where that was found to lower it. The main method is ωB97M-V, whose VV10 term is added after convergence, and B2GP-PLYP is a double hybrid. Each species has the spin that is lowest in ωB97M-V, unless all three other functionals put another lower. PBE0, and r²SCAN more so, tend to spread a hole or an extra electron too widely, which makes such ions too stable. An anion counts only if it holds its electron, in ωB97M-V and at its own structure, since the energy of one that doesn't depends on the basis.", "shared_terms": "Every method's value includes the same spin–orbit shift, from two-component X2C with Boettger's screening, in a split-valence basis, with 30% exact and 70% non-collinear Slater exchange, whose spin part is scaled where a transition metal's spin would otherwise change. In tests that scaling itself lowered a state by up to 0.14 eV (2% of an ionisation energy), and which states had it isn't recorded. The shift can also miss much of a degenerate level's lowering, which matters most in small radicals of heavy metals. Adiabatic values and thresholds are for 0 K, with the same unscaled zero-point energies. Vertical ones have none. An affinity is positive where the anion lies below the neutral.", "neutrals_whose_search_was_refined_in_PBE0-D3(BJ)_in_dft": ["RhCp(CO)(N2)", "Cp", "RhCp(N2)", "CO", "RhCp(CO)", "N2"]}, "checks_against_measurements": ["On 24 measured vertical ionisation energies of transition metals' compounds (d⁰ and d¹⁰ halides and oxides, metallocenes and two carbonyls), ωB97M-V is off by a mean of 0.22 eV (2.3%), which passes the limit of 5% that was set beforehand, as do its trends. It had no case like this one, so this counts as unchecked.", "On 23 measured adiabatic ionisation energies of transition metals' compounds (small oxides, carbonyls, Cp compounds and three monofluorides), ωB97M-V is off by a mean of 0.22 eV (2.9%), which passes the limit of 5% that was set beforehand, as do its trends. It had no case like this one, so this counts as unchecked.", "On 36 measured adiabatic electron affinities of transition metals' compounds (mostly oxides and carbonyls, with only two halides), ωB97M-V is off by a mean of 0.20 eV (9.8%), which passes the limit of 12% that was set beforehand, as do its trends. It had no case like this one, so this counts as unchecked.", "On 14 measured vertical detachment energies (two thirds of them of metal halides' closed-shell anions), ωB97M-V is off by a mean of 0.13 eV (2.7%), but that is too few to judge. It gave no value for 1 more. Its mean signed error is -2.0%, and its largest is 0.22 eV. Its differences between related molecules are 17% off, and 5 of the 5 that are clearly not zero have the right sign. The other methods' mean errors are PBE0-D3(BJ) 11.1% on 14, r²SCAN-D4 15.0% on 14, B2GP-PLYP-D3(BJ) 5.4% on 14, CCSD(T) 1.2% on 14.", "On 16 measured thresholds of dissociative ionisation (of halomethanes, three hydrides and three carbonyls), ωB97M-V is off by a mean of 0.25 eV (2.1%), which passes the limit of 3% that was set beforehand, as do its trends. It had no case like this one, so this counts as unchecked.", "Vertical affinities and the other thresholds have no check of their own."], "check_of_the_search": "120 of these molecules, of up to 25 atoms, were drawn at random and calculated again from other starts, with twice the search. Of 63 main-group ones, 59 kept their ionisation energies and adiabatic affinity within 0.05 eV (about 0.5% of an ionisation energy), and in 1 a value changed by over 0.2 eV or only one search found the ion. Of 57 with a transition metal, 54 kept their ionisation energies and adiabatic affinity within 0.05 eV (about 0.5% of an ionisation energy), and in none a value changed by over 0.2 eV or only one search found the ion.", "check_in_a_second_code": "Psi4 1.11 repeated ωB97M-V's single points for 56 small molecules drawn at random, from its own first guess and with no search for the electronic state. Of 99 adiabatic ionisation energies and affinities, 88 agree within 0.02 eV (about 0.2% of an ionisation energy, or 1% of an affinity), and 9 differ by over 0.1 eV. In 8 of those Psi4's total energies are the higher, as they would be if it stopped in a higher state. The median difference is 0.3 meV. ", "doubts": ["Some of these results are doubtful; see the notes after them."], "ionisation": {"vertical_ionisation_energy": {"eV": {"ωB97M-V": 7.19, "PBE0-D3(BJ)": 7.21, "r²SCAN-D4": 7.25, "B2GP-PLYP-D3(BJ)": 7.27}, "agreement": "They agree on its sign, and span 0.08 eV (1% of ωB97M-V's).", "of_which_eV": {"spin–orbit": -0.01}}, "adiabatic_ionisation_energy": {"eV": {"ωB97M-V": 6.88, "PBE0-D3(BJ)": 7.02, "r²SCAN-D4": 7.13, "B2GP-PLYP-D3(BJ)": 7.13}, "agreement": "They agree on its sign, and span 0.25 eV (4% of ωB97M-V's).", "of_which_eV": {"zero-point": 0.0, "spin–orbit": -0.01}}, "the_ion's_relaxation_from_the_neutral's_structure_in_ωB97M-V_eV": -0.31, "the_orbital_that_is_emptied_in_ωB97M-V": {"percent_on": {"C 2p": 49, "Rh 4d": 39, "N 2p": 6, "O 2p": 4}, "rms_radius_Å": 2.0, "without_that_electron_it_is_a": "doublet"}}, "attachment": {"adiabatic_electron_affinity": {"the_ion_is": "loosely held pieces", "eV": {"ωB97M-V": 0.58, "PBE0-D3(BJ)": 0.43, "r²SCAN-D4": 0.41, "B2GP-PLYP-D3(BJ)": 0.51}, "agreement": "They agree on its sign, and span 0.17 eV (29% of ωB97M-V's).", "of_which_eV": {"zero-point": 0.14, "spin–orbit": 0.01}}, "anion's_vertical_detachment_energy": {"the_ion_is": "loosely held pieces", "eV": {"ωB97M-V": 1.86, "PBE0-D3(BJ)": 1.8, "r²SCAN-D4": 1.82, "B2GP-PLYP-D3(BJ)": 2.2}, "agreement": "They agree on its sign, and span 0.40 eV (22% of ωB97M-V's).", "of_which_eV": {"spin–orbit": -0.01}}, "the_extra_electron's_orbital_in_the_relaxed_anion_in_ωB97M-V": {"percent_on": {"Rh 4d": 62, "C 2p": 32, "O 2p": 4}, "rms_radius_Å": 1.8, "without_that_electron_it_is_a": "triplet"}, "notes": ["At the neutral's structure, RhCp(CO)(N2)⁻ isn't bound in these calculations, so no vertical affinity is given.", "RhCp(CO)(N2)⁻ has 1 stretched or broken Rh–N bond (4.03 Å). Without the long bond, its pieces are C6H5ORh (Hirshfeld charge -1.00) and N2 (Hirshfeld charge +0.00).", "A spectrum is unlikely to show the adiabatic value, since that form is so unlike the neutral, and a barrier may lie between them.", "In ωB97M-V a doublet form of RhCp(CO)(N2)⁻ with the neutral's bonds lies 0.13 eV higher at 0 K, and gives an affinity of 0.45 eV."]}, "breaking": {"a_threshold_is": "The least energy that an electron has to bring, for two parts at rest in their lowest forms. An ion can appear later than that, since no barrier or rate of breaking is calculated, and attachment happens only at the molecule's resonances, which aren't calculated either. A negative threshold means that the step gives out energy. To break a bond into neutrals or an ion pair, an electron usually has to excite the molecule first, which can take several eV more than the energy given. Only the breaks that are listed were calculated, and another, such as one within a ligand or the loss of H2 or HX, may need less.", "breaks": [{"parts": [{"species": "Rh(CO)(N2)", "name": "carbonyl(dinitrogen)rhodium", "spins": {"Rh(CO)(N2)": "doublet", "Rh(CO)(N2)⁺": "triplet", "Rh(CO)(N2)⁻": "singlet"}, "in_ωB97M-V_eV": {"adiabatic ionisation energy": 7.52, "adiabatic electron affinity": 1.13}}, {"species": "Cp", "name": "cyclopentadienyl radical", "spins": {"Cp": "doublet", "Cp⁺": "triplet", "Cp⁻": "singlet"}, "in_ωB97M-V_eV": {"adiabatic ionisation energy": 8.32, "adiabatic electron affinity": 1.78}}], "thresholds": [{"bond dissociation energy at 0 K": "RhCp(CO)(N2) → Rh(CO)(N2) + Cp", "eV": {"ωB97M-V": 3.07, "PBE0-D3(BJ)": 3.19, "r²SCAN-D4": 3.35, "B2GP-PLYP-D3(BJ)": 3.48}, "agreement": "They agree on its sign, and span 0.41 eV (13% of ωB97M-V's).", "of_which_eV": {"zero-point": -0.21, "spin–orbit": -0.08}}, {"dissociative ionisation": "e⁻ + RhCp(CO)(N2) → Rh(CO)(N2)⁺ + Cp + 2 e⁻", "eV": {"ωB97M-V": 10.58, "PBE0-D3(BJ)": 10.86, "r²SCAN-D4": 11.2, "B2GP-PLYP-D3(BJ)": 11.35}, "agreement": "They agree on its sign, and span 0.77 eV (7% of ωB97M-V's).", "of_which_eV": {"zero-point": -0.2, "spin–orbit": -0.06}, "dissociation_energy_of_RhCp(CO)(N2)⁺_into_these_in_ωB97M-V_eV": 3.71}, {"dissociative ionisation": "e⁻ + RhCp(CO)(N2) → Rh(CO)(N2) + Cp⁺ + 2 e⁻", "eV": {"ωB97M-V": 11.38, "PBE0-D3(BJ)": 11.44, "r²SCAN-D4": 11.55, "B2GP-PLYP-D3(BJ)": 11.67}, "agreement": "They agree on its sign, and span 0.29 eV (3% of ωB97M-V's).", "of_which_eV": {"zero-point": -0.13, "spin–orbit": -0.08}, "dissociation_energy_of_RhCp(CO)(N2)⁺_into_these_in_ωB97M-V_eV": 4.51}, {"dissociative attachment": "e⁻ + RhCp(CO)(N2) → Rh(CO)(N2)⁻ + Cp", "eV": {"ωB97M-V": 1.93, "PBE0-D3(BJ)": 1.59, "r²SCAN-D4": 1.37, "B2GP-PLYP-D3(BJ)": 1.42}, "agreement": "They agree on its sign, and span 0.56 eV (29% of ωB97M-V's).", "of_which_eV": {"zero-point": -0.22, "spin–orbit": 0.01}, "dissociation_energy_of_RhCp(CO)(N2)⁻_into_these_in_ωB97M-V_eV": 2.51}, {"dissociative attachment": "e⁻ + RhCp(CO)(N2) → Rh(CO)(N2) + Cp⁻", "eV": {"ωB97M-V": 1.28, "PBE0-D3(BJ)": 1.46, "r²SCAN-D4": 1.66, "B2GP-PLYP-D3(BJ)": 1.64}, "agreement": "They agree on its sign, and span 0.38 eV (30% of ωB97M-V's).", "of_which_eV": {"zero-point": -0.21, "spin–orbit": -0.08}, "dissociation_energy_of_RhCp(CO)(N2)⁻_into_these_in_ωB97M-V_eV": 1.86}, {"ion pair": "e⁻ + RhCp(CO)(N2) → Rh(CO)(N2)⁺ + Cp⁻ + e⁻", "eV": {"ωB97M-V": 8.8, "PBE0-D3(BJ)": 9.13, "r²SCAN-D4": 9.52, "B2GP-PLYP-D3(BJ)": 9.51}, "agreement": "They agree on its sign, and span 0.72 eV (8% of ωB97M-V's).", "of_which_eV": {"zero-point": -0.2, "spin–orbit": -0.06}}]}, {"parts": [{"species": "RhCp(N2)", "name": "(cyclopentadienyl)(dinitrogen)rhodium", "spins": {"RhCp(N2)": "triplet", "RhCp(N2)⁺": "doublet", "RhCp(N2)⁻": "doublet"}, "in_ωB97M-V_eV": {"adiabatic ionisation energy": 6.42, "adiabatic electron affinity": 1.04}}, {"species": "CO", "name": "carbon monoxide", "spins": {"CO": "singlet", "CO⁺": "doublet"}, "in_ωB97M-V_eV": {"adiabatic ionisation energy": 14.21}, "notes": ["No form of CO⁻ was found that holds its electron and lies less than 1 eV above CO, in ωB97X-D3(BJ) and without zero-point energy."]}], "thresholds": [{"bond dissociation energy at 0 K": "RhCp(CO)(N2) → RhCp(N2) + CO", "eV": {"ωB97M-V": 2.0, "PBE0-D3(BJ)": 2.26, "r²SCAN-D4": 2.44, "B2GP-PLYP-D3(BJ)": 2.58}, "agreement": "They agree on its sign, and span 0.58 eV (29% of ωB97M-V's).", "of_which_eV": {"zero-point": -0.13, "spin–orbit": -0.01}}, {"dissociative ionisation": "e⁻ + RhCp(CO)(N2) → RhCp(N2)⁺ + CO + 2 e⁻", "eV": {"ωB97M-V": 8.41, "PBE0-D3(BJ)": 8.79, "r²SCAN-D4": 9.07, "B2GP-PLYP-D3(BJ)": 8.95}, "agreement": "They agree on its sign, and span 0.66 eV (8% of ωB97M-V's).", "of_which_eV": {"zero-point": -0.1, "spin–orbit": -0.01}, "dissociation_energy_of_RhCp(CO)(N2)⁺_into_these_in_ωB97M-V_eV": 1.54}, {"dissociative ionisation": "e⁻ + RhCp(CO)(N2) → RhCp(N2) + CO⁺ + 2 e⁻", "eV": {"ωB97M-V": 16.21, "PBE0-D3(BJ)": 16.24, "r²SCAN-D4": 16.27, "B2GP-PLYP-D3(BJ)": 16.61}, "agreement": "They agree on its sign, and span 0.40 eV (2% of ωB97M-V's).", "of_which_eV": {"zero-point": -0.12, "spin–orbit": -0.01}, "dissociation_energy_of_RhCp(CO)(N2)⁺_into_these_in_ωB97M-V_eV": 9.34}, {"dissociative attachment": "e⁻ + RhCp(CO)(N2) → RhCp(N2)⁻ + CO", "eV": {"ωB97M-V": 0.96, "PBE0-D3(BJ)": 1.11, "r²SCAN-D4": 1.12, "B2GP-PLYP-D3(BJ)": 1.17}, "agreement": "They agree on its sign, and span 0.21 eV (22% of ωB97M-V's).", "of_which_eV": {"zero-point": -0.18, "spin–orbit": -0.01}, "dissociation_energy_of_RhCp(CO)(N2)⁻_into_these_in_ωB97M-V_eV": 1.54}, {"ion pair": "e⁻ + RhCp(CO)(N2) → RhCp(N2)⁻ + CO⁺ + e⁻", "eV": {"ωB97M-V": 15.17, "PBE0-D3(BJ)": 15.09, "r²SCAN-D4": 14.95, "B2GP-PLYP-D3(BJ)": 15.19}, "agreement": "They agree on its sign, and span 0.24 eV (2% of ωB97M-V's).", "of_which_eV": {"zero-point": -0.18, "spin–orbit": -0.01}}]}, {"parts": [{"species": "RhCp(CO)", "name": "carbonyl(cyclopentadienyl)rhodium", "spins": {"RhCp(CO)": "singlet", "RhCp(CO)⁺": "doublet", "RhCp(CO)⁻": "doublet"}, "in_ωB97M-V_eV": {"adiabatic ionisation energy": 6.74, "adiabatic electron affinity": 1.44}}, {"species": "N2", "name": "nitrogen", "spins": {"N2": "singlet", "N2⁺": "doublet"}, "in_ωB97M-V_eV": {"adiabatic ionisation energy": 15.95}, "notes": ["No form of N2⁻ was found that holds its electron and lies less than 1 eV above N2, in ωB97X-D3(BJ) and without zero-point energy."]}], "thresholds": [{"bond dissociation energy at 0 K": "RhCp(CO)(N2) → RhCp(CO) + N2", "eV": {"ωB97M-V": 0.94, "PBE0-D3(BJ)": 1.16, "r²SCAN-D4": 1.32, "B2GP-PLYP-D3(BJ)": 1.21}, "agreement": "They agree on its sign, and span 0.38 eV (40% of ωB97M-V's).", "of_which_eV": {"zero-point": -0.11, "spin–orbit": -0.01}}, {"dissociative ionisation": "e⁻ + RhCp(CO)(N2) → RhCp(CO)⁺ + N2 + 2 e⁻", "eV": {"ωB97M-V": 7.68, "PBE0-D3(BJ)": 7.92, "r²SCAN-D4": 8.13, "B2GP-PLYP-D3(BJ)": 8.1}, "agreement": "They agree on its sign, and span 0.45 eV (6% of ωB97M-V's).", "of_which_eV": {"zero-point": -0.08, "spin–orbit": -0.01}, "dissociation_energy_of_RhCp(CO)(N2)⁺_into_these_in_ωB97M-V_eV": 0.81}, {"dissociative ionisation": "e⁻ + RhCp(CO)(N2) → RhCp(CO) + N2⁺ + 2 e⁻", "eV": {"ωB97M-V": 16.9, "PBE0-D3(BJ)": 16.89, "r²SCAN-D4": 16.88, "B2GP-PLYP-D3(BJ)": 16.78}, "agreement": "They agree on its sign, and span 0.12 eV (1% of ωB97M-V's).", "of_which_eV": {"zero-point": -0.12, "spin–orbit": -0.01}, "dissociation_energy_of_RhCp(CO)(N2)⁺_into_these_in_ωB97M-V_eV": 10.02}, {"dissociative attachment": "e⁻ + RhCp(CO)(N2) → RhCp(CO)⁻ + N2", "eV": {"ωB97M-V": -0.5, "PBE0-D3(BJ)": -0.35, "r²SCAN-D4": -0.33, "B2GP-PLYP-D3(BJ)": -0.43}, "agreement": "They agree on its sign, and span 0.17 eV (34% of ωB97M-V's).", "of_which_eV": {"zero-point": -0.16, "spin–orbit": -0.01}, "dissociation_energy_of_RhCp(CO)(N2)⁻_into_these_in_ωB97M-V_eV": 0.07}, {"ion pair": "e⁻ + RhCp(CO)(N2) → RhCp(CO)⁻ + N2⁺ + e⁻", "eV": {"ωB97M-V": 15.45, "PBE0-D3(BJ)": 15.38, "r²SCAN-D4": 15.23, "B2GP-PLYP-D3(BJ)": 15.14}, "agreement": "They agree on its sign, and span 0.31 eV (2% of ωB97M-V's).", "of_which_eV": {"zero-point": -0.17, "spin–orbit": -0.01}}]}], "notes": ["In ωB97M-V the lowest dissociative ionisation here is e⁻ + RhCp(CO)(N2) → RhCp(CO)⁺ + N2 + 2 e⁻, at 7.68 eV. It's the lowest in the other methods too.", "In ωB97M-V the lowest dissociative attachment here is e⁻ + RhCp(CO)(N2) → RhCp(CO)⁻ + N2, at -0.50 eV. It's the lowest in the other methods too."]}, "structures": [{"species": "RhCp(CO)(N2)", "spin": "singlet", "in_ωB97X-D3(BJ)": {"parts": [{"part": "Rh", "count": 1, "Hirshfeld_charge_e": 0.21}, {"part": "Cp", "count": 1, "distances_Å": {"Rh–C": [2.157, 2.285, 2.285, 2.289, 2.289]}, "Hirshfeld_charge_e": -0.1}, {"part": "CO", "count": 1, "distances_Å": {"Rh–C": 1.855}, "Hirshfeld_charge_e": -0.1}, {"part": "N2", "count": 1, "distances_Å": {"Rh–N": 1.973}, "Hirshfeld_charge_e": -0.02}], "angles_degrees": {"C–Rh–Cp": [134], "C–Rh–N": [93], "Cp–Rh–N": [133]}, "zero_point_energy_eV": 2.763, "atoms_Å": "Rh 0.000 0.000 0.000; C 1.333 -1.593 0.585; C 1.461 -0.620 1.644; C 0.190 -0.488 2.228; C -0.703 -1.460 1.617; C 0.019 -2.189 0.658; H 2.147 -1.941 -0.051; H 2.356 -0.052 1.893; H -0.083 0.200 3.028; H -1.747 -1.612 1.890; H -0.354 -3.002 0.038; C 0.682 0.419 -1.673; O 1.121 0.661 -2.705; N -1.405 1.379 -0.131; N -2.196 2.137 -0.181"}}, {"species": "RhCp(CO)(N2)⁺", "spin": "doublet", "⟨S²⟩_in_ωB97M-V": 0.75, "spins_relaxed": ["doublet", "quartet"], "starts_relaxed": {"by the learned potential": 28, "by DFT": 3}, "in_ωB97X-D3(BJ)": {"parts": [{"part": "Rh", "count": 1, "Hirshfeld_charge_e": 0.4, "Hirshfeld_spin": 0.59}, {"part": "Cp", "count": 1, "distances_Å": {"Rh–C": [2.144, 2.195, 2.198, 2.235, 2.241]}, "Hirshfeld_charge_e": 0.35, "Hirshfeld_spin": 0.31}, {"part": "CO", "count": 1, "distances_Å": {"Rh–C": 1.963}, "Hirshfeld_charge_e": 0.12, "Hirshfeld_spin": 0.06}, {"part": "N2", "count": 1, "distances_Å": {"Rh–N": 2.09}, "Hirshfeld_charge_e": 0.14, "Hirshfeld_spin": 0.04}], "angles_degrees": {"C–Rh–Cp": [129], "C–Rh–N": [97], "Cp–Rh–N": [132]}, "zero_point_energy_eV": 2.761, "atoms_Å": "Rh 0.000 0.000 0.000; C 1.324 -1.606 0.515; C 1.589 -0.512 1.431; C 0.415 -0.287 2.183; C -0.585 -1.222 1.727; C 0.008 -2.097 0.773; H 2.044 -2.041 -0.180; H 2.524 0.042 1.511; H 0.272 0.489 2.936; H -1.604 -1.295 2.110; H -0.483 -2.925 0.260; C 1.048 0.772 -1.469; O 1.718 1.182 -2.277; N -1.617 1.317 -0.136; N -2.466 2.001 -0.174"}}, {"species": "RhCp(CO)(N2)⁻", "spin": "doublet", "⟨S²⟩_in_ωB97M-V": 0.75, "starts_relaxed": {"by the learned potential": 24, "by DFT": 3}, "in_ωB97X-D3(BJ)": {"parts": [{"part": "Rh", "count": 1, "Hirshfeld_charge_e": 0.02, "Hirshfeld_spin": 0.77}, {"part": "Cp", "count": 1, "distances_Å": {"Rh–C": [2.349, 2.35, 2.353, 2.378, 2.379]}, "Hirshfeld_charge_e": -0.61, "Hirshfeld_spin": 0.12}, {"part": "CO", "count": 1, "distances_Å": {"Rh–C": 1.802}, "Hirshfeld_charge_e": -0.41, "Hirshfeld_spin": 0.1}, {"part": "N2", "count": 1, "distances_Å": {"Rh–N": 4.026}, "Hirshfeld_charge_e": 0.0, "Hirshfeld_spin": 0.0}], "angles_degrees": {"C–Rh–Cp": [151], "C–Rh–N": [60], "Cp–Rh–N": [91]}, "zero_point_energy_eV": 2.624, "atoms_Å": "Rh 0.000 0.000 0.000; C 0.440 -1.310 1.900; C 1.375 -0.229 1.928; C 0.628 0.976 2.047; C -0.761 0.635 2.129; C -0.877 -0.782 2.067; H 0.695 -2.369 1.814; H 2.460 -0.312 1.855; H 1.043 1.984 2.087; H -1.586 1.339 2.247; H -1.801 -1.358 2.118; C -0.359 0.942 -1.494; O -0.600 1.586 -2.448; N -1.452 3.742 0.318; N -0.393 3.999 0.272"}}], "notes_on_the_results": {"doubts": ["ωB97M-V lies 0.38 eV outside the other functionals' range for e⁻ + RhCp(CO)(N2) → RhCp(N2)⁺ + CO + 2 e⁻ (and over 0.3 eV for 2 more thresholds), so the main value is unsure. In smaller compounds of transition metals where it did so, CCSD(T) usually lay towards the others.", "The methods disagree on the form of RhCp(CO)(N2)⁻: another is lower in r²SCAN-D4, by up to 0.32 eV.", "The singlet of RhCp(N2) lies too close to its triplet to be sure of its spin.", "The methods disagree on the spin of RhCp(CO): the triplet is lower in r²SCAN-D4, by up to 0.03 eV. The relaxed RhCp(CO) is taken as the singlet in every method."]}, "run_times": ["ωB97X-D3(BJ) relaxations of a neutral species, with its vibrations, and its single points in four functionals and with spin–orbit coupling, and its ions at that structure, its Hartree–Fock orbitals and its dipole in small fields, in PySCF, 3 runs (13 to 15 atoms): 1,160 to 1,642 s each on 8 vCPUs (AMD EPYC).", "search over the ions' shapes, conformers and spins, with the learned potential OrbMol-v2, 5 runs (5 to 15 atoms): 21 to 96 s each on 4 vCPUs (AMD EPYC).", "ωB97X-D3(BJ) relaxations of a cation, with its vibrations, and its single points in four functionals and with spin–orbit coupling, in PySCF, 3 runs (13 to 15 atoms): 653 to 1,428 s each on 8 vCPUs (AMD EPYC).", "ωB97X-D3(BJ) relaxations of an anion, with its vibrations, and its single points in four functionals and with spin–orbit coupling, in PySCF, 4 runs (13 to 15 atoms): 919 to 4,682 s each on 8 vCPUs (AMD EPYC, Intel Xeon).", "search over shapes, conformers and spins, with the learned potential OrbMol-v2 (5 atoms): 19 s on 4 vCPUs (AMD EPYC).", "ωB97X-D3(BJ) relaxations of a neutral species, with its vibrations, and its single points in four functionals and with spin–orbit coupling, and its ions at that structure, its Hartree–Fock orbitals and its dipole in small fields, in PySCF, 4 runs (2 to 10 atoms): 21 to 769 s each on 4 vCPUs (AMD EPYC).", "ωB97X-D3(BJ) relaxations of a cation, with its vibrations, and its single points in four functionals and with spin–orbit coupling, in PySCF, 4 runs (2 to 10 atoms): 26 to 800 s each on 4 vCPUs (AMD EPYC).", "ωB97X-D3(BJ) relaxations of an anion, with its vibrations, and its single points in four functionals and with spin–orbit coupling, in PySCF, 2 runs (5 to 10 atoms): 441 to 527 s each on 4 vCPUs (AMD EPYC, Intel Xeon).", "ωB97X-D3(BJ) relaxations of an anion, in PySCF, 2 runs (2 atoms): 14 s each on 4 vCPUs (AMD EPYC)."]}